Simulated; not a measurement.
{"formula": "Na2ThPuF8", "space_group": "I-4m2", "property": "magnetic ordering temperature, exchange couplings and magnons", "method": {"name": "r²SCAN+U (U = 1 eV on Pu) fit to collinear orders' energies, with a classical Monte Carlo", "program": "The DFT code and UppASD 6.0.2", "known_error": "Our tests had too few crystals with such spins to give its error."}, "notes": ["These values belong to the calculated collinear order, which may well not be the real one, and another order would have others.", "The couplings are from the energies of collinear orders, with the relaxed crystal held. 6 runs were made, in cells of up to 24 atoms. The k-meshes have 60 to 75 points.", "The Curie–Weiss temperature is much rougher than an ordering temperature, and can have the wrong sign where couplings compete.", "With the same couplings, quantum spins S would have mean-field and Curie–Weiss temperatures (S + 1)/S times as large as these classical ones.", "With a U the couplings and magnons may still be too strong. Classical spins order too low, which can hide that in the temperature.", "The remaining notes are on the crystal's structure and ground state.", "With spin–orbit coupling a gap in r²SCAN+U is usually too narrow, so it needn't be nearer the real one than the gap without.", "r²SCAN+U can choose the wrong magnetic order, or give one to a crystal that really has none."], "caution": "The crystal's structure or ground state is in some doubt; see the notes after the results.", "values": {"curie_temperature_K": null}, "structure": {"cell": {"a": 5.625, "c": 11.332}, "sites": [["Na", "2a", 0, 0, 0], ["Na", "2c", 0, 0.5, 0.25], ["Th", "2b", 0, 0, 0.5], ["Pu", "2d", 0, 0.5, 0.75], ["F", "16j", 0.2386, 0.2437, 0.3806]], "relaxed_in": "r²SCAN+U (U = 1 eV on Pu)", "starting_structure": "a calculated one from the Alexandria database"}, "ground_state": {"method": "r²SCAN+U", "program": "dft", "energy_above_hull_meV_per_atom": 43, "magnetic_order": "ferromagnetic", "kind_of_order_is_decided_in_this_method": false}, "notes_on_the_results": {"notes": ["Because of the f moments of Pu, none of the figures below is given as a value.", "They are fitted to E = −Σ J e·e over pairs of unit vectors, so a positive J favours parallel spins. There are 3 couplings, out to 8.0 Å, which take in those of longer bonds. They have as many terms as there are energies, so nothing tests the fit. The spins are Pu 6.0 μB, by the orders' net moments. Spin–orbit coupling is left out, and the functional describes the f moments of Pu badly, so what follows may be far from the truth.", "The chief couplings in meV, each with the first atom's number of such neighbours: Pu–Pu +0.22 (4 at 5.63 Å), +0.07 (8 at 6.92 Å), 0.00 (4 at 7.96 Å).", "All of one atom's couplings add up to: Pu +1.45 meV.", "In the model this order is stable against every small turn, so no spiral, canting or other order lies lower.", "In a classical Monte Carlo (UppASD) it orders at 4.4 K, against 5.6 K in mean field. The Curie–Weiss temperature is +5.6 K for these classical spins.", "Magnons, by UppASD's linear spin-wave theory without anisotropy: their band is 0.77 meV wide, and the stiffness D of ħω = Dq² is 3.1 meV Å². That is an exchange stiffness A of 0.04 pJ/m.", "The remaining notes are on the crystal's structure and ground state.", "The lowest calculated mixture of competing phases rests on the fitted energy of Pu, with which that metal's compounds can be off by 1 eV for each of its atoms. Alloys and other metal-rich compounds of Pu are left out in r²SCAN+U, and one of them might lower the mixture.", "The ground state's moments on plutonium are the spins alone, without the orbital moments that spin–orbit coupling brings. The real moments on plutonium, and their order, may be quite different, or they may vanish.", "The magnetic order is undecided, since the lowest states are too close to rank with confidence.", "The gap depends on the order: in r²SCAN+U and on the same k-points, another state, with opposed spins and no net moment, has a gap that is 0.13 eV wider."]}, "run_times": {"this_property": ["r²SCAN+U single point, 4 runs (24 atoms, spin-polarised): from 21 s (60 k-points) to 60 s (64 k-points) on 16 vCPUs, summing to 3.0 min.", "r²SCAN+U single point, 2 runs (24 atoms, 75 k-points, spin-polarised): 2.6 to 2.7 min each on 4 vCPUs (Intel Xeon).", "UppASD, classical Heisenberg Monte Carlo temperature scan with the model's ground state and spin waves (1 spin and 8 couplings per cell, supercells of some thousands of spins): 19 s on 16 vCPUs (AMD EPYC).", "Together these used 74 vCPU-minutes."]}}